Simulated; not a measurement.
{"series": "Capture at the levels of P_Si–S_C in 4H-SiC", "what_changes": "the charge", "about": "These values are gathered from the members' own records, and the series may have further members that aren't given here. A pair of members is compared in the methods that have both. The methods disagree on it if two put it in opposite orders, each by more than any stated margin, and it's otherwise too close to tell if one is within that margin. Signs are counted likewise. A percentage is null where the mean size is within the margin. Agreement between methods doesn't show that they're right.", "quantities": [{"quantity": "the level above the valence band, in eV", "methods_and_checks": ["DFT, in supercells of 120 to 224 sites, with the screened hybrid HSE06, r²SCAN with 1/ε∞ of exact exchange (DD-r²SCAN), the middle-range hybrid HISS and plain r²SCAN. Each has its own band edges and its own curves, along the line between the two charges' minima. A small v is a vacancy. HSE06's levels passed their lab check, missing 55 measured ones, mostly in Si, Ge and GaN, by 0.13 eV on average (10% of the gap), while HISS's and r²SCAN's failed it. HSE06's differences within a host missed by 0.14 eV, nearly their own mean size, its only three in oxides were about 0.4 eV too shallow, and no gate oxide or silicon nitride was checked."], "members": [{"member": "(+3/+2)", "note": "It lies on the hexagonal site of C and the quasi-cubic site of Si. Its own record has further notes.", "HSE06": 1.36, "DD-r²SCAN": 1.44, "HISS": 1.66, "r²SCAN": 0.92}, {"member": "(+2/+1)", "note": "It lies on the hexagonal site of C and the quasi-cubic site of Si. Its own record has further notes.", "HSE06": 1.39, "DD-r²SCAN": 1.57, "HISS": 1.71, "r²SCAN": 1.05}], "agreement": {"margin": 0.03, "all methods": {"on_each_member's_sign": {"disagree": 0}, "on_each_pair's_order": {"agree": 0, "disagree": 0}}, "DD-r²SCAN against HSE06": {"on_each_member's_sign": {"disagree": 0}, "on_each_pair's_order": {"agree": 0, "disagree": 0}, "mean_difference": 0.13, "mean_absolute_difference_as_percent_of_the_mean_size": 9.5, "mean_absolute_difference_in_changes_between_members_as_percent_of_their_mean_size": null}, "HISS against HSE06": {"on_each_member's_sign": {"disagree": 0}, "on_each_pair's_order": {"agree": 0, "disagree": 0}, "mean_difference": 0.31, "mean_absolute_difference_as_percent_of_the_mean_size": 22.5, "mean_absolute_difference_in_changes_between_members_as_percent_of_their_mean_size": null}, "r²SCAN against HSE06": {"on_each_member's_sign": {"disagree": 0}, "on_each_pair's_order": {"agree": 0, "disagree": 0}, "mean_difference": -0.39, "mean_absolute_difference_as_percent_of_the_mean_size": 28.4, "mean_absolute_difference_in_changes_between_members_as_percent_of_their_mean_size": null}}}, {"quantity": "the mean of the two charges' relaxation energies, in eV", "methods_and_checks": ["DFT, in supercells of 120 to 224 sites, with the screened hybrid HSE06, r²SCAN with 1/ε∞ of exact exchange (DD-r²SCAN), the middle-range hybrid HISS and plain r²SCAN. Each has its own band edges and its own curves, along the line between the two charges' minima. A small v is a vacancy. These missed their lab check: 20 in HSE06, mostly in GaN, were too large by 0.17 eV on average (53% of their mean), as an offset and not a factor, though changes within a host were good to 28%."], "members": [{"member": "(+3/+2)", "note": "It lies on the hexagonal site of C and the quasi-cubic site of Si. Its own record has further notes.", "HSE06": 0.77, "DD-r²SCAN": 0.82, "HISS": 0.9, "r²SCAN": 0.73}, {"member": "(+2/+1)", "note": "It lies on the hexagonal site of C and the quasi-cubic site of Si. Its own record has further notes.", "HSE06": 0.69, "DD-r²SCAN": 0.72, "HISS": 0.76, "r²SCAN": 0.67}], "agreement": {"margin": 0.03, "all methods": {"on_each_member's_sign": {"disagree": 0}, "on_each_pair's_order": {"disagree": 0}}, "DD-r²SCAN against HSE06": {"on_each_member's_sign": {"disagree": 0}, "on_each_pair's_order": {"disagree": 0}, "mean_difference": 0.04, "mean_absolute_difference_as_percent_of_the_mean_size": 5.5, "mean_absolute_difference_in_changes_between_members_as_percent_of_their_mean_size": 25.0}, "HISS against HSE06": {"on_each_member's_sign": {"disagree": 0}, "on_each_pair's_order": {"disagree": 0}, "mean_difference": 0.1, "mean_absolute_difference_as_percent_of_the_mean_size": 13.7, "mean_absolute_difference_in_changes_between_members_as_percent_of_their_mean_size": 75.0}, "r²SCAN against HSE06": {"on_each_member's_sign": {"disagree": 0}, "on_each_pair's_order": {"disagree": 0}, "mean_difference": -0.03, "mean_absolute_difference_as_percent_of_the_mean_size": 4.1, "mean_absolute_difference_in_changes_between_members_as_percent_of_their_mean_size": 25.0}}}, {"quantity": "the classical barrier to capturing an electron, in eV, where the level is in the gap and the curves give one under 2.5", "methods_and_checks": ["DFT, in supercells of 120 to 224 sites, with the screened hybrid HSE06, r²SCAN with 1/ε∞ of exact exchange (DD-r²SCAN), the middle-range hybrid HISS and plain r²SCAN. Each has its own band edges and its own curves, along the line between the two charges' minima. A small v is a vacancy. These missed their lab check: half of 16 in HSE06 were 0.12 to 2.3 eV where the measured activation energy is under 0.09, so a high one doesn't show that the real capture is slow."], "members": [{"member": "(+3/+2)", "note": "It lies on the hexagonal site of C and the quasi-cubic site of Si. Its own record has further notes. HSE06's and r²SCAN's rest on an extended curve."}, {"member": "(+2/+1)", "note": "It lies on the hexagonal site of C and the quasi-cubic site of Si. Its own record has further notes. HSE06's is 0.5 to 0.7, by where the extension begins."}]}, {"quantity": "the classical barrier to capturing a hole, in eV, where the level is in the gap and the curves give one under 2.5", "methods_and_checks": ["DFT, in supercells of 120 to 224 sites, with the screened hybrid HSE06, r²SCAN with 1/ε∞ of exact exchange (DD-r²SCAN), the middle-range hybrid HISS and plain r²SCAN. Each has its own band edges and its own curves, along the line between the two charges' minima. A small v is a vacancy. These missed their lab check: half of 16 in HSE06 were 0.12 to 2.3 eV where the measured activation energy is under 0.09, so a high one doesn't show that the real capture is slow."], "members": [{"member": "(+3/+2)", "note": "It lies on the hexagonal site of C and the quasi-cubic site of Si. Its own record has further notes.", "HSE06": 0.06, "DD-r²SCAN": 0.07, "HISS": 0.09, "r²SCAN": 0.0}, {"member": "(+2/+1)", "note": "It lies on the hexagonal site of C and the quasi-cubic site of Si. Its own record has further notes.", "r²SCAN": 0.06}]}]}